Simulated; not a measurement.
{"formula": "Hf2NbMo3", "space_group": "R-3m", "property": "relaxed structure and formation energy", "method": {"name": "r²SCAN", "program": "dft", "known_error": "On alloys and other crystals with few anions or none in our tests, it missed measured formation enthalpies by 0.05 eV per atom and volumes by 1.5% on average. Its competing phases and elements may have used any of our builds. Put on one zero, their energies agreed within 0.13 meV per atom in nine of ten, but about one magnetic run in fifty ended in another state."}, "notes": ["A learned potential took the relaxation's first steps, and DFT finished it. No distortion of lower symmetry was looked for, except any that an order of spins or orbitals brings, so the crystal may be unstable against one.", "The values with spin–orbit coupling rest on a further run, with no atom moved. All the others leave it out.", "The hull is built from a list of measured and predicted phases of these elements, in the same method. Most of those were relaxed by a learned potential and then loosely by DFT, which in a few left the potential's cell as it was.", "In our tests the cohesive energies of 22 transition metals missed by 0.4 eV per atom on average, and a compound carries its elements' errors in proportion.", "The states at the Fermi level are averaged over about 0.1 eV.", "The formation energy is relative to hcp Hf, bcc Nb and bcc Mo.", "Our list of phases has no other structure of this formula, so none was compared."], "values": {"formation_energy_eV_per_atom": -0.143, "energy_above_hull_meV_per_atom": 0, "cohesive_energy_eV_per_atom": 6.15, "band_gap_eV": 0.0, "states_at_fermi_level_per_eV_per_atom": 0.52, "unenhanced_sommerfeld_coefficient_mJ_per_K2_per_mol_of_atoms": 1.23, "density_g_per_cm3": 11.12, "volume_Å3_per_atom": 18.36, "magnetic_order": "none", "formation_energy_with_spin_orbit_eV_per_atom": -0.144, "band_gap_with_spin_orbit_eV": 0.0, "states_at_fermi_level_with_spin_orbit_per_eV_per_atom": 0.53, "dimensions_of_bonding": 3, "is_polar": false, "nearest_neighbours_Å": {"Mo–Mo": 2.68, "Nb–Mo": 2.71, "Hf–Nb": 3.14}, "neighbours": {"Hf": "3 Nb at 3.14 Å, 9 Mo (6 at 3.15 and 3 at 3.19 Å) and 4 Hf (3 at 3.29 and 1 at 3.31 Å)", "Nb": "6 Mo at 2.71 Å and 6 Hf at 3.14 Å [icosahedron]", "Mo": "4 Mo at 2.68 Å, 2 Nb at 2.71 Å and 6 Hf (4 at 3.15 and 2 at 3.19 Å) [icosahedron]"}, "lowest_mixture_of_other_formulas": [{"formula": "HfMo2", "space_group": "Fd-3m", "share_of_atoms": 0.583, "formation_energy_eV_per_atom": -0.166, "structure_is_from": "the Materials Project"}, {"formula": "Nb3Mo2", "space_group": "I4/mmm", "share_of_atoms": 0.278, "formation_energy_eV_per_atom": -0.117, "structure_is_from": "Alexandria"}, {"formula": "Hf", "share_of_atoms": 0.139}], "energy_above_that_mixture_meV_per_atom": -13}, "structure": {"cell": {"a": 5.351, "c": 13.326}, "sites": [["Hf", "6c", 0, 0, 0.3759], ["Nb", "3a", 0, 0, 0], ["Mo", "9d", 0.5, 0, 0.5]], "relaxed_in": "r²SCAN", "before_relaxation": {"source": "a guess, made by putting other elements into another crystal's structure, and relaxing or resizing it with learned potentials", "space_group": "R-3m", "cell": {"a": 5.335, "c": 13.406}, "sites": [["Hf", "6c", 0, 0, 0.3752], ["Nb", "3a", 0, 0, 0], ["Mo", "9d", 0.5, 0, 0.5]]}}, "notes_on_the_results": {"notes": ["The relaxed crystal is itself among the listed phases, one built by analogy with a form of Hf₂WMo₃.", "No lower state came from starting with parallel spins."]}, "run_times": {"relaxation_and_ground_state": ["The learned potential PET-MAD, first guess at the structure, which DFT may not use (6 atoms): 10 s on 4 vCPUs (Intel Xeon).", "r²SCAN single point, 5 runs (6 atoms): from 8 s (7×7×7 k-mesh, light settings) to 14 s (9×9×9 k-mesh) on 4 vCPUs (AMD EPYC), summing to 57 s.", "r²SCAN relaxation (6 atoms, 7×7×7 k-mesh, 5 steps): 12 s on 4 vCPUs (AMD EPYC).", "r²SCAN single point with band energies (6 atoms, 432 k-points, bands at 189 k-points): 18 s on 4 vCPUs (AMD EPYC).", "r²SCAN single point with density of states (6 atoms, 6×6×6 k-mesh, 12×12×12 k-mesh for the density of states): 12 s on 4 vCPUs (AMD EPYC).", "r²SCAN+SOC single point with density of states (6 atoms, 6×6×6 k-mesh, 12×12×12 k-mesh for the density of states): 17 s on 16 vCPUs (AMD EPYC).", "Together these used 12 vCPU-minutes."]}}